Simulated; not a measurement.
{"formula": "Sr2CoPtN", "space_group": "P4/mmm", "property": "optical response and colour of a metal", "method": {"name": "r²SCAN", "program": "dft", "known_error": "In our tests on 21 metals, its reflectance near 633 nm missed the measured one by 4 percentage points in the median, but by 19 to 28 in copper, TiN and AuAl₂, and in an earlier test by 38 in VN."}, "notes": ["The spectrum is that of independent particles, without local fields or spin–orbit coupling. The free electrons' damping isn't calculated, but taken as 0.1 eV. The transitions between bands are smeared by 0.1 eV, and their lifetimes, which would smooth peaks and dips, are left out.", "A reflectance is a flat surface's at normal incidence, and the colour is that of its mirror reflection in daylight. They and ε are means over polarisations. The film is free-standing and has that mean ε, and the sunlight is AM1.5G. The sphere is far smaller than the wavelength, and a value for a range is a mean over photon energy.", "These are the figures of the magnetic order that is given, and can change much with that order. The plasma energy and colour can be far off if the moments are false.", "The remaining notes are on the crystal's structure and ground state.", "r²SCAN can give a metal moments that are too large, or that the real one lacks, and can choose the wrong order."], "caution": "Some of these results are doubtful; see the notes after them.", "structure": {"cell": {"a": 5.331, "c": 3.557}, "sites": [["Sr", "2e", 0, 0.5, 0.5], ["Co", "1a", 0, 0, 0], ["Pt", "1c", 0.5, 0.5, 0], ["N", "1b", 0, 0, 0.5]], "relaxed_in": "r²SCAN", "starting_structure": "a calculated one from the Alexandria database"}, "values": {"unscreened_plasma_energy_of_free_electrons_eV": null, "polarisation_of_plasmon_and_onset": "none, as they are those of the mean ε", "lowest_plasmon_eV": null, "interband_onset_eV": null, "reflectance_percent": {"450 nm": 44, "550 nm": 47, "633 nm": 48, "650 nm": 48}, "permittivity_at_633_nm": {"ε1": 3.4, "ε2": 19}, "interband_ε2": {"0.5 eV": 17, "0.75 eV": 20, "1 eV": 23, "1.25 eV": 15, "1.5 eV": 13, "2 eV": 18, "3 eV": 11, "5 eV": 3.7}, "colour_CIELAB": {"L*": 74, "a*": 2, "b*": 2, "C*": 3}, "sunlight_absorbed_by_an_opaque_piece_percent": 54, "daylight_through_a_10_nm_film_percent": 31, "width_of_hyperbolic_range_eV": 0.0, "absorption_of_a_small_sphere_in_water_um2_per_um3": {"400 to 700 nm": 17, "700 to 1350 nm": 5.2}, "mean_interband_ε2_from_800_to_2500_nm": 18}, "ground_state": {"method": "r²SCAN", "program": "dft", "energy_above_hull_meV_per_atom": 52, "magnetic_order": "antiferromagnetic"}, "notes_on_the_results": {"notes": ["In this method it is a semimetal, whose few free carriers depend on how the Fermi level is smeared. Their plasma energy comes out about 0.6 eV (0.2 across c and 0.9 along c), which is too rough to count as a value, and the plasmon gets none either.", "Up to 8 eV, the mean ε₂ of the transitions between bands has local peaks of 23 at 1.0 eV and 20 at 1.9 eV. It is already over 1 at 0.3 eV, the lowest energy that is looked at, so no onset is given.", "At 633 nm, by axis, ε is 5.2 + 14i across c and −0.32 + 29i along c. Depending on the polarisation, it reflects 43% across c and 60% along c, a contrast of 18 points by the unrounded values.", "Between 0.5 and 5 eV, a small sphere of it in water absorbs with its most prominent peak at 4.33 eV, where its cross-section for each volume is 89 μm² per μm³ and ε is −1.4 + 4.0i for the polarisation that absorbs most. The sphere's plasmon needs ε₁ near −3.5 and a small ε₂.", "From 1.96 eV to 3.09 eV, ε₁ is negative for one polarisation and positive for another, and that is the widest of several such stretches. But to count as hyperbolic it has to be larger in size than ε₂ in both, and no such range is 0.05 eV wide. Within that stretch it comes nearest at 2.68 eV, where ε is 4.7 + 11i across c and −4.6 + 11i along c.", "The remaining notes are on the crystal's structure and ground state.", "The ground state's bands, in r²SCAN, touch or overlap only slightly, and that functional can close a real gap.", "Spin–orbit coupling takes the ground state's density of states at the Fermi level from 0.03 to 0.08 per eV per atom."]}, "run_times": {"this_property": ["r²SCAN single point with independent-particle optics (10 atoms, 504 k-points, 252-point k-mesh for the optics, 159 bands, k·p interpolation between the k-points, spin-polarised): 85 s on 16 vCPUs (AMD EPYC)."]}}